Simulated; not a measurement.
{"formula": "Rb10Se4S", "space_group": "I4/m", "property": "Bader charges", "method": {"name": "r²SCAN+rVV10, with Bader's analysis of the density", "program": "our DFT code", "known_error": "In our tests on over 100 crystals, our DFT code's and VASP's mean charges of an element differed by 0.01 e in the median, and by about 0.3 e at most, in perchlorates, where our DFT code's match a calculation with all the electrons."}, "notes": ["A Bader charge is not an oxidation state: in a salt it's usually smaller, and in an alloy it also counts how the atoms share the space.", "Our own script averages the atoms' charges, and gives any maximum of the density on a bond between two like atoms of a non-metal or metalloid to those atoms.", "The remaining notes are on the crystal's structure and ground state.", "The gap in r²SCAN+rVV10 is typically 20 to 30% too narrow, by our tests."], "structure": {"cell": {"a": 12.529, "c": 7.926}, "sites": [["Rb", "4d", 0, 0.5, 0.25], ["Rb", "16i", 0.0984, 0.1965, 0.2452], ["Se", "8h", 0.2013, 0.3996, 0], ["S", "2a", 0, 0, 0]], "relaxed_in": "r²SCAN+rVV10", "starting_structure": "a calculated one from the Alexandria database"}, "values": {"mean_charges_e": {"Rb": 0.76, "Se": -1.52, "S": -1.54}, "mean_basin_volumes_Å3": {"Rb": 31.5, "Se": 53.1, "S": 46.9}}, "ground_state": {"method": "r²SCAN+rVV10", "program": "our DFT code", "energy_above_hull_meV_per_atom": 4, "magnetic_order": "none"}, "notes_on_the_results": {"notes": ["The basins leave out 8% of the cell, where the density is under 0.001 electrons per bohr³."]}, "run_times": {"this_property": ["Our DFT code, r²SCAN+rVV10 single point with Bader charges (15 atoms, 81 k-points): 12 s on 16 vCPUs (AMD EPYC)."]}}